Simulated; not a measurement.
{"formula": "Rb2Sb4O11", "space_group": "C2/m", "property": "spin–orbit splittings at the band edges", "method": {"name": "r²SCAN with spin–orbit coupling", "program": "dft", "known_error": "In our tests on 11 semiconductors with no atom heavier than tellurium, r²SCAN's split-off energies were typically 5% under the measured ones (in Carrier and Wei, arXiv:cond-mat/0403409), while its gaps are usually too narrow, and its spin splittings have had only one test against measurement (Sakano et al., arXiv:1205.3005)."}, "notes": ["The bands, and so the gap, were made self-consistent with spin–orbit coupling, with no atom moved.", "The crystal has an inversion, which with time reversal keeps every level twofold, so no band's spins are split.", "Coordinates of k are in the reciprocal axes of the conventional cell.", "The remaining notes are on the crystal's structure and ground state.", "The gap in r²SCAN is typically 20 to 30% too narrow, by our tests."], "values": {"r²SCAN_gap_without_the_coupling_eV": 2.81, "r²SCAN_gap_with_the_coupling_eV": 2.81, "valence_top_at": "near k = (0.74, 0.35, −0.46)", "conduction_bottom_at": "Γ", "valence_spin_splitting_meV": 0, "valence_spin_splitting_coefficient_α_eV_Å": 0, "conduction_spin_splitting_meV": 0, "conduction_spin_splitting_coefficient_α_eV_Å": 0}, "structure": {"cell": {"a": 19.616, "b": 7.604, "c": 7.243, "beta": 95.33}, "sites": [["Rb", "4i", 0.0092, 0, 0.2558], ["Rb", "4i", 0.2359, 0, 0.0075], ["Sb", "4i", 0.4243, 0, 0.383], ["Sb", "4i", 0.4284, 0, 0.9016], ["Sb", "8j", 0.1745, 0.2431, 0.4366], ["O", "4g", 0, 0.3295, 0], ["O", "4i", 0.1609, 0, 0.3608], ["O", "4i", 0.3333, 0, 0.4902], ["O", "4i", 0.3832, 0, 0.1322], ["O", "4i", 0.4768, 0, 0.6547], ["O", "8j", 0.0888, 0.2462, 0.5699], ["O", "8j", 0.1285, 0.3032, 0.1913], ["O", "8j", 0.2366, 0.213, 0.6663]], "relaxed_in": "r²SCAN", "starting_structure": "a measured one from the Crystallography Open Database"}, "ground_state": {"method": "r²SCAN", "program": "dft", "energy_above_hull_meV_per_atom": 0, "magnetic_order": "none"}, "notes_on_the_results": {"notes": ["Without the coupling, neither edge is a threefold level that lies clear of the other bands, so no split-off energy is given."]}, "run_times": {"this_property": ["r²SCAN+SOC single point with band energies (34 atoms, 24 k-points, with a search for the band edges over many further k-points): 38 s on 16 vCPUs (AMD EPYC)."]}}